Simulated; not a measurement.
{"formula": "MgF2", "space_group": "P4_2/mnm", "property": "phonon-limited carrier mobility", "of": {"carriers": "electrons"}, "method": {"name": "Iterated Boltzmann equation with all phonons and electron–phonon matrix elements in PBEsol at the structure given, dipoles and quadrupoles included, on bands that our own script fitted to HSE06's, without spin–orbit coupling", "program": "ABINIT 10.8.3, and our DFT code for HSE06's bands", "known_error": "It leaves out defects, dopants and two-phonon scattering, and in our tests on ten mobilities it gave 0.7 to 3.2 times the measured value, and typically 1.7 times."}, "notes": ["The conductivity mass is the harmonic mean over three axes.", "Values without an axis are means over directions.", "The acoustic phonons' share is that of the resistivity's mean over directions, on the coarser mesh of wavevectors.", "The remaining notes are on the crystal's structure and ground state.", "The gap of a halide in r²SCAN is typically 25 to 35% too narrow, by our tests."], "structure": {"cell": {"a": 4.622, "c": 3.047}, "sites": [["Mg", "2a", 0, 0, 0], ["F", "4f", 0.3029, 0.3029, 0]], "relaxed_in": "r²SCAN", "starting_structure": "a measured one from the Crystallography Open Database"}, "values": {"drift_mobility_300K_cm2_per_V_s": 52, "drift_mobility_by_axis_300K_cm2_per_V_s": {"a": 48, "c": 60}, "weighted_mobility_300K_cm2_per_V_s": 20, "diffusion_coefficient_300K_cm2_per_s": 1.3, "momentum_relaxation_time_300K_fs": 16, "acoustic_branches_share_of_resistance_to_nearest_5_percent": 5, "conductivity_mass_300K_in_electron_masses": 0.54, "conductivity_mass_by_axis_300K_in_electron_masses": {"a": 0.55, "c": 0.53}, "density_of_states_mass_of_all_valleys_300K_in_electron_masses": 0.53, "effective_density_of_states_300K_1e19_per_cm3": 0.98, "modelled_seebeck_coefficient_at_1e18_per_cm3_300K_microvolt_per_K": -360, "modelled_highest_power_factor_300K_microwatt_per_cm_K2": 2.1, "electronic_permittivity": 1.9, "static_permittivity": 5.3, "highest_phonon_energy_meV": 77}, "measured": ["The measured static permittivity is 5.29, at 300 K, by the two-fluid substitution method, on a polycrystal (Fontanella et al., Journal of Applied Physics, 1974).", "The measured static permittivity is 4.83, along c, at 300 K, by the method of substitution, on a single crystal (Fontanella et al., Journal of Applied Physics, 1974).", "The measured static permittivity is 5.5, in the basal plane, at 300 K, by the method of substitution, on a single crystal (Fontanella et al., Journal of Applied Physics, 1974).", "A static permittivity can change greatly with temperature where a phonon is soft."], "ground_state": {"method": "r²SCAN", "program": "our DFT code", "energy_above_hull_meV_per_atom": 0, "magnetic_order": "none"}, "notes_on_the_results": {"notes": ["The electrons lie in one valley at Γ.", "The permittivities are PBEsol's, with its gap widened by 2.47 eV, as much as HSE06 widens it between PBEsol's edges. 1/ε∞ − 1/ε₀, together with the polar phonons' energy, sets how strongly those of long wavelength scatter. At shorter wavelengths the scattering keeps more of PBEsol's own screening.", "The Seebeck coefficient and the power factor are from a model with these carriers alone, in which the conductivity is a power of the energy, fitted to the Boltzmann equation's solution. The power factor is the highest within the doping that the model covers, at about 10¹⁹ per cm³. The model leaves out scattering by dopants, screening by their carriers, and phonon drag. In our tests on 19 samples of seven crystals, within the doping that it covers, it gave 0.3 to 1.4 times the measured Seebeck coefficients, and typically 0.8 times. It gave 1.2 to 6 times four measured power factors. Whether a crystal with so wide a gap can be doped that far isn't calculated.", "With PBEsol's own bands (conductivity mass 0.54 mₑ) and electronic permittivity (2.0), the mobility would be about the same. With a third as many wavevectors for the carriers, the mobility changes by under 2%. That is for the mean. The coarser mesh gives 47 in the basal plane and 62 along c.", "The Fröhlich coupling constant is roughly 3, by the highest phonon alone, so the electrons are polarons that are heavier than their bands say, and these lowest-order rates of scattering are rough."]}, "run_times": {"this_property": ["ABINIT, PBEsol search for band valleys with its ground state (6 atoms): 2.5 min on 32 vCPUs (AMD EPYC).", "ABINIT, PBEsol DFPT electron–phonon coupling with its ground state and iterative Boltzmann mobilities (6 atoms, 80-point q-mesh, k-meshes up to 48×48×76 near the band edge): 34 min on 60 vCPUs (AMD EPYC)."]}}